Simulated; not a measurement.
{"formula": "Ca2Mg2GeSi", "space_group": "P4mm", "property": "Bader charges", "method": {"name": "r²SCAN, with Bader's analysis of the density", "program": "our DFT code", "known_error": "In our tests on over 100 crystals, our DFT code's and VASP's mean charges of an element differed by 0.01 e in the median, and by about 0.3 e at most, in perchlorates, where our DFT code's match a calculation with all the electrons."}, "notes": ["A Bader charge is not an oxidation state: in a salt it's usually smaller, and in an alloy it also counts how the atoms share the space.", "Our own script averages the atoms' charges, and gives any maximum of the density on a bond between two like atoms of a non-metal or metalloid to those atoms."], "caution": "The crystal's structure or ground state is in some doubt; see the notes after the results.", "values": {"mean_charges_e": {"Ca": 1.37, "Mg": 1.5, "Ge": -2.84, "Si": -2.89}, "mean_basin_volumes_Å3": {"Ca": 15.8, "Mg": 7.0, "Ge": 47.4, "Si": 47.6}}, "structure": {"cell": {"a": 4.391, "c": 7.295}, "sites": [["Ca", "1a", 0, 0, 0], ["Ca", "1b", 0.5, 0.5, 0.3086], ["Mg", "2c", 0.5, 0, 0.6554], ["Ge", "1a", 0, 0, 0.4214], ["Si", "1b", 0.5, 0.5, 0.8853]], "relaxed_in": "r²SCAN", "starting_structure": "a calculated one from the Open Quantum Materials Database"}, "ground_state": {"method": "r²SCAN", "program": "our DFT code", "energy_above_hull_meV_per_atom": 24, "magnetic_order": "none"}, "notes_on_the_results": {"notes": ["The remaining notes are on the crystal's structure and ground state.", "In r²SCAN, a gap as narrow as this crystal's is often half the real one, or less."]}, "run_times": {"this_property": ["Our DFT code, r²SCAN single point with Bader charges (6 atoms, 294 k-points): 10 s on 4 vCPUs (AMD EPYC)."]}}